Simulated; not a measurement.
{"formula": "Zr2Nb", "space_group": "P4/nmm", "property": "plasma frequency and Fermi velocity", "method": {"name": "r²SCAN", "program": "The DFT code and BoltzTraP2 26.3.1", "known_error": "In our tests on 28 metals, its plasma frequencies missed the measured ones by 13% in the median and were mostly too high, most of all in the magnets Fe and FeSn, at 1.7 and 2.6 times the measured."}, "notes": ["BoltzTraP2 interpolated the bands from 396 irreducible k-points. The sums over the Fermi surface are at 300 K, without spin–orbit coupling. The plasma frequency is Drude's, unscreened. All electrons are taken to have one mean free path λ, which isn't calculated. Correlations that make electrons heavier are left out."], "values": {"plasma_frequency_eV": 5.12, "rms_fermi_velocity_1e5_m_per_s": 3.91, "resistivity_times_mean_free_path_1e-16_ohm_m2": 7.84, "lowest_plasma_frequency_eV": 3.53, "highest_plasma_frequency_eV": 5.75, "resistivity_times_mean_free_path_along_best_axis_1e-16_ohm_m2": 6.13, "resistivity_times_mean_free_path_along_worst_axis_1e-16_ohm_m2": 17.8}, "structure": {"origin_choice": 2, "cell": {"a": 3.349, "c": 11.507}, "sites": [["Zr", "2c", 0.25, 0.25, 0.0915], ["Zr", "2c", 0.25, 0.25, 0.7238], ["Nb", "2c", 0.25, 0.25, 0.4371]], "relaxed_in": "r²SCAN", "starting_structure": "a calculated one from the Alexandria database"}, "ground_state": {"method": "r²SCAN", "program": "dft", "energy_above_hull_meV_per_atom": 65, "magnetic_order": "none"}, "notes_on_the_results": {"notes": ["The plasma frequency is 5.75 eV in the ab plane and 3.53 along c, with a root mean square of 5.12. On their own k-mesh, these sums have 1.41 states per eV and atom at the Fermi level.", "The resistivity times λ is 6.13 × 10⁻¹⁶ Ω m² in the ab plane and 17.8 along c, with a harmonic mean of 7.84."]}, "run_times": {"this_property": ["r²SCAN single point with band energies, 2 runs (6 atoms, 392 k-points): 15 s (bands at 164 k-points) and 18 s (bands at 72 k-points) on 4 vCPUs (Intel Xeon).", "r²SCAN single point with band energies, 3 runs (6 atoms, 392 k-points): from 10 s (bands at 320 k-points) to 14 s (bands at 396 k-points) on 16 vCPUs (Intel Xeon), summing to 35 s.", "BoltzTraP2, band interpolation and Boltzmann transport, 3 runs (6 atoms, 9 bands): from 5 s (72 irreducible k-points) to 7 s (396 irreducible k-points) on 4 vCPUs (AMD EPYC), summing to 18 s.", "Together these used 13 vCPU-minutes."]}}